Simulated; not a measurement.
{"formula": "V3Sn", "space_group": "Pm-3n", "property": "magnetic moments under pressure", "method": {"name": "r²SCAN, from cells of slightly less and more volume with the shape and atoms relaxed, at 0 K", "program": "dft", "known_error": "In our tests of r²SCAN on three strongly magnetic metals, the net moment's fall with pressure was within 12% of the measured one in two of them, but three times too small in YFe₂, and in 29 crystals whose d ln m/d ln V was 1 or more, another meta-GGA found no magnetic order in half, and typically differed by a factor of two in the rest."}, "notes": ["r²SCAN can give V, Cr or Mn moments that are too large, or that the real metal lacks, and may then make it far too soft. In one test, on ten metals in which a third or more of the atoms were of those elements and had at least 1 μB, three bulk moduli were 24 to 43% below the measured ones, and the rest within 18%.", "The values leave out spin–orbit coupling.", "The remaining notes are on the crystal's structure and ground state.", "r²SCAN can give a metal moments that are too large, or that the real one lacks, and can choose the wrong order.", "r²SCAN's large moments on V made several metals' volumes over 5% too large in our tests."], "caution": "The crystal's structure or ground state is in some doubt; see the notes after the results.", "structure": {"cell": {"a": 5.027}, "sites": [["V", "6c", 0.25, 0, 0.5], ["Sn", "2a", 0, 0, 0]], "relaxed_in": "r²SCAN", "starting_structure": "a measured one from the Crystallography Open Database"}, "values": {"log_moment_slope_with_log_volume": 2.36, "hydrostatic_bulk_modulus_GPa": 117}, "ground_state": {"method": "r²SCAN", "program": "dft", "energy_above_hull_meV_per_atom": 0, "magnetic_order": "antiferromagnetic"}, "notes_on_the_results": {"notes": ["With 2% less and more volume (steps of 0.02 in ln V), and the shape and atoms relaxed, in the same magnetic order, the pressure changes by +2.45 and −2.23 GPa, which is a bulk modulus of 117 GPa.", "The integral of the spin density's size, which is 1.38 μB per atom, changes by −4.81% when squeezed and by +4.65% when stretched, so d ln m/d ln V is 2.36.", "The remaining notes are on the crystal's structure and ground state.", "In its magnetic order, a distortion strains the crystal by up to 0.3% and shifts atoms by up to 0.04 Å, which is averaged out in the structure that is given.", "Spin–orbit coupling takes the ground state's density of states at the Fermi level from 0.18 to 0.30 per eV per atom."]}, "run_times": {"this_property": ["r²SCAN relaxation in a fixed cell, 5 runs (8 atoms, 686 k-points, spin-polarised): from 30 s (1 step) to 2.0 min (3 steps) on 16 vCPUs (AMD EPYC), summing to 6.0 min."]}}